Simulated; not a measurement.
{"formula": "Ni2Au2In", "space_group": "Imma", "property": "orbital make-up of the electronic states", "method": {"name": "r²SCAN, with Löwdin's projections of the states", "program": "our DFT code", "known_error": "In our tests on 61 crystals, our DFT code and VASP agreed within 0.05 eV on a centre and 1 point on a share nine times in ten, but another choice of orbitals often changes a share by 10 to 60% of itself, and typically moves a centre by 0.1 eV, or by 0.3 for an early metal's d and 0.7 for a metal's p."}, "notes": ["Our DFT code projects the states on free atoms' orbitals, made orthogonal by Löwdin's method, and our own script averages over energy, so counts and shares are approximate.", "A shell's centre is the mean energy of the middle 80% of its filled states, over all its element's atoms, and its marks are the means around their 10% and 90% points. Its count includes its share of the bonds, so a formally empty shell has one too.", "Energies are from the Fermi level, and states are counted down to −12 eV, or −17 for In 5s and In 5p. A shell may have gaps between its marks, so its centre is a mean and needn't be a level. Weight in a distant band can pull a mark far out, and the centre too.", "Densities of states are of both spins, and are converged to about 5%, except beside narrow peaks and in dips. Those at the Fermi level are averaged over about 0.1 eV, so beside a steep edge they take in its tail.", "The rest of the states lies in shells that aren't named, such as most elements' outer s, or in no orbital, as between the atoms. Most metals' empty p shells aren't projected on, so their neighbours' counts and shares take in part of that weight.", "These states are calculated without spin–orbit coupling, which would split Au 5d and In 5p."], "structure": {"cell": {"a": 4.402, "b": 5.656, "c": 12.606}, "sites": [["Ni", "8h", 0, 0.0081, 0.181], ["Au", "4e", 0, 0.25, 0.6469], ["Au", "4e", 0, 0.25, 0.9967], ["In", "4e", 0, 0.25, 0.3642]], "relaxed_in": "r²SCAN", "starting_structure": "a calculated one from the Alexandria database"}, "values": {"filled_shells": {"Ni 3d": {"electrons_per_atom": 9.0, "centre_eV": -1.33, "lower_mark_eV": -3.2, "upper_mark_eV": -0.5}, "Au 5d": {"electrons_per_atom": 9.7, "centre_eV": -4.72, "lower_mark_eV": -6.1, "upper_mark_eV": -2.5}, "In 5s": {"electrons_per_atom": 1.3, "centre_eV": -6.43, "lower_mark_eV": -9.0, "upper_mark_eV": -2.1}, "In 5p": {"electrons_per_atom": 2.4, "centre_eV": -3.94, "lower_mark_eV": -7.3, "upper_mark_eV": -1.0}}, "states_at_the_fermi_level_per_eV_per_atom": 0.48, "mean_states_per_eV_per_atom_in_ranges_from_the_fermi_level": {"−1.5 to 0 eV": 1.71, "−0.3 to 0 eV": 0.55, "0 to 0.3 eV": 0.46, "0 to 1.5 eV": 0.39}, "shares_at_the_fermi_level_percent": {"Ni 3d": 58, "In 5p": 14, "Au 5d": 9, "In 5s": 3, "the rest": 16}, "states_at_the_fermi_level_per_eV_per_atom_of_its_element": {"Ni 3d": 0.7, "Au 5d": 0.1, "In 5s": 0.079, "In 5p": 0.32}}, "ground_state": {"method": "r²SCAN", "program": "our DFT code", "energy_above_hull_meV_per_atom": 61, "magnetic_order": "none"}, "notes_on_the_results": {"notes": ["Within 1.5 eV of the Fermi level the density of states, per eV and atom and averaged over about 0.1 eV, is highest (2.94) at −0.90 eV. It stays above half of that from −1.88 to −0.43 eV, which reaches beyond those 1.5 eV. Within 1.5 eV of the Fermi level it is lowest (0.29) at the upper end of that range."]}, "run_times": {"this_property": ["Our DFT code, r²SCAN single point with density of states (10 atoms, 9×9×9 k-mesh, 16×16×16 k-mesh for the density of states): 48 s on 16 vCPUs (AMD EPYC)."]}}